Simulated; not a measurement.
{"property": "capture of carriers at a defect's level", "host": "α-Al₂O₃", "formula": "Al2O3", "space_group": "R-3c", "defect": "C on a site of O next to an interstitial Cu", "symbol": "C_O–Cu_i", "level": "(+1/0)", "series": ["Capture at the levels of C_O–Cu_i in α-Al₂O₃", "Capture at the (+1/0) level of C_O in α-Al₂O₃, alone and with a neighbouring defect", "Capture at the (+1/0) level of Cu_i in α-Al₂O₃, alone and with a neighbouring defect"], "method": "Every value is calculated by DFT, and not measured, in our plane-wave PAW DFT code. Each is under its method's name: the screened hybrid HSE06; DD-r²SCAN, which is r²SCAN with a share of 1/ε∞ = 0.322 of unscreened exact exchange; the middle-range hybrid HISS; or plain r²SCAN, whose gap is too narrow. The cell has 190 sites, on r²SCAN's lattice, with one mean-value k-point and smooth cutoffs centred on 510 eV (HSE06 and HISS) and 540 eV (DD-r²SCAN and r²SCAN). Each charge's start came from a search of many sites, shapes and spins in r²SCAN and HSE06, on an earlier build. HSE06 relaxed those starts. To find two states that a downhill path joins, one charge's structure is then given the other charge and relaxed. Each method relaxed both states at those spins, and followed each along the line through the minima, with closed shells kept unpolarised. Lower electronic states were searched for at both minima's structures, and not at the other points. The points take a looser SCF tolerance than the default, which moved a test's energy by under 0.2 meV. Where the carrier leaves its orbital on the defect, the difference of the two curves is extended as a straight line. Levels have Kumagai and Oba's correction (Phys. Rev. B 89, 195205), and count from that method's own band edges. The ions beyond the cell are added, as a second vibration that a point charge displaces, to the relaxation energies, Huang–Rhys factors, light, barriers and cross-sections. Cross-sections follow Alkauskas, Yan and Van de Walle (Phys. Rev. B 90, 075202), on each method's anharmonic curves. All take HSE06's electron–phonon coupling with the bands within 26 meV of the edge, uncorrected for the cell's charge, and a point charge's Sommerfeld factor at HSE06's harmonic mean mass. That analysis is by our own code. There is no spin–orbit coupling, dispersion term, vibrational entropy or narrowing of the gap by vibrations.", "lab_check": {"result": "This kind missed most of the marks that were set before it was compared with measurements. Only its levels passed. The figures are HSE06's, mostly for Si, Ge and GaN, and no gate oxide or silicon nitride was checked.", "levels": "Passed in HSE06 and DD-r²SCAN, and missed in the other two. 55 of 57 were found, and missed by 0.13 eV on average (10% of the gap), and by up to 0.67. DD-r²SCAN's missed by 0.13, HISS's by 0.18 and r²SCAN's by 0.28. Differences within a host missed by 0.14 eV, which is 90% of their mean size, though those over 0.2 eV had the right sign in 93% of pairs. The only three in oxides (Ga₂O₃ and ZnO) were all about 0.4 eV too shallow (34 to 71% of their depth). HSE06's gaps of GaN and AlN are 8% too narrow, and the other hybrids' 5 to 16% too wide. Oxides' gaps may be further off.", "relaxation_energies": "Missed. 20 were too large by 0.17 eV on average (53% of the measured mean), as an offset and not a factor, and the other hybrids' were larger still. In GaN about 0.07 eV of that comes from how the measured ones are defined. Changes within a host were good to 28%, and those over 0.1 eV had the right sign in 96% of pairs. Ten phonon energies were 37% too low, largely as they leave out the ions beyond the cell.", "light": "Missed. All 16 energies were too low, by 0.45 eV on average (17%; DD-r²SCAN's missed by 12% and HISS's by 11%) and by up to 1.3 in ZnO, though changes over 0.2 eV within a host all had the right sign. Ten widths in GaN were within 11% on average, but their order was unreliable.", "cross_sections": "Missed badly. 30 of 44 got a value. The 16 that release under three times their relaxation energy were off by a median factor of 10, and by up to 10⁵. The other 14 were off by a median factor of about 6,000, and by up to 10¹⁰ or more, nearly all too low, as were all 7 at attractive centres.", "barriers": "Missed. The cross-sections' own had a value for only 11, which missed by 0.02 eV on average, or as much as their size. Of the 16 classical barriers on the curves, 8 were under 0.1 eV, and the rest were 0.12 to 2.3 eV. So a high barrier or a small cross-section here doesn't show that the real capture is slow."}, "known_error": "A random sample, of 69 levels of 25 defects, was repeated in HSE06 in a cell about twice as large, at one k-point. In gaps over 2 eV the levels moved by 0.3% of the gap on average, the relaxation energies by 1.5% of their mean and the barriers by 5% of theirs. In narrower gaps those were 1.3%, 7% and 27%, the last mostly in a few cases. Cross-sections typically moved under twofold, but at worst by over 10⁵ (in Ge). By the later, fuller set of those repeats, about one in nine distances between the minima, and one in seven Huang–Rhys factors, moved by 10% or more. Searching 26 crossings in all coordinates changed their barriers by about 20% of their mean, and lowered 5 by over 0.1 eV. In a small cell, VASP's HSE06 repeated 172 sums of the two relaxation energies to 0.3% of their mean in the wider gaps, and to 0.5% in the narrower. In one more it ended in another electronic state, and was 55% higher. A barrier that rests on an extended curve is rough. Searching 61 defects again, with three times the random moves, found a lower state at 7 of their 183 stable charges (4%).", "definitions": "Q is the mass-weighted distance along the straight line from the higher charge's minimum (x = 0) to the lower's (x = 1). A charge's relaxation energy is its energy at the other's structure above its own minimum. Its phonon energy is from the cell's curvature along Q about that minimum, and its Huang–Rhys factor counts the phonons in its relaxation. A barrier on the curves is the least classical energy at which the two states meet, with the carrier at its band's edge. Tunnelling or a crossing off the line can make a real activation energy far lower, and a repulsive centre's field adds to it. Marcus's is (released − λ)²/4λ, for the mean relaxation energy λ, where the two are within twofold. A capture is inverted if it releases more than the final charge's relaxation energy. Light's energies are vertical ones, between the level and that band's edge. They're given where they lie in the gap and both charges keep the carrier on the defect, and don't show that it glows. A width is at half height, for a Gaussian. It takes one vibration along the line for all those in the cell, and so is narrower than they would give wherever soft and stiff ones both take part. A cross-section is for direct capture by many phonons alone, into one final structure, and is the coefficient over √(3kT/m), with the density-of-states mass. It leaves out capture through excited or hydrogen-like states, other vibrations, Auger capture and light, so a real one can be far larger. The carrier is taken to be in its band, though many oxides trap holes by themselves. A host's atom between the sites, with an empty site beside it, has sometimes just swung aside by about 1 Å, with its bonds whole. A small v is a vacancy.", "notes_with_values_in_HSE06_unless_they_name_another_method": ["Some of these results are doubtful; see the notes after them."], "band_gap_eV": {"HSE06": 8.11, "DD-r²SCAN": 10.15, "HISS": 9.45, "r²SCAN": 7.15}, "level_above_valence_band_eV": {"HSE06": 3.58, "DD-r²SCAN": 4.82, "HISS": 4.28, "r²SCAN": 2.9}, "distance_between_the_minima_u½Å": {"HSE06": 1.82, "DD-r²SCAN": 1.91, "HISS": 1.88, "r²SCAN": 1.78}, "longest_move_of_an_atom_Å": {"HSE06": 0.15, "DD-r²SCAN": 0.16, "HISS": 0.16, "r²SCAN": 0.15}, "part_of_each_relaxation_energy_from_ions_beyond_the_cell_eV": 0.39, "states": [{"charge": 1, "net_spin_μB": 2, "structure_in_HSE06": "One C lies on a 4-fold site of O, with 1 Cu at 1.89 Å and 4 Al at 1.97 to 2.11 Å. One Cu lies between the sites, with 1 C at 1.89 Å, 5 O at 1.97 to 2.11 Å and 2 Al at 2.21 to 2.27 Å. Those two atoms are 1.89 Å apart.", "relaxation_energy_eV": {"HSE06": 1.26, "DD-r²SCAN": 1.36, "HISS": 1.33, "r²SCAN": 1.21}, "phonon_energy_meV": {"HSE06": 47, "DD-r²SCAN": 48, "HISS": 48, "r²SCAN": 47}, "Huang_Rhys_factor": {"HSE06": 22.0, "DD-r²SCAN": 24.0, "HISS": 23.0, "r²SCAN": 21.0}}, {"charge": 0, "net_spin_μB": 1, "structure_in_HSE06": "One C lies on a 4-fold site of O, with 4 Al at 1.90 to 1.99 Å and 1 Cu at 1.91 Å. One Cu lies between the sites, with 1 C at 1.91 Å, 5 O at 2.03 to 2.10 Å and 2 Al at 2.21 to 2.23 Å. Those two atoms are 1.91 Å apart.", "relaxation_energy_eV": {"HSE06": 1.25, "DD-r²SCAN": 1.33, "HISS": 1.31, "r²SCAN": 1.21}, "phonon_energy_meV": {"HSE06": 47, "DD-r²SCAN": 47, "HISS": 47, "r²SCAN": 46}, "Huang_Rhys_factor": {"HSE06": 22.0, "DD-r²SCAN": 24.0, "HISS": 23.0, "r²SCAN": 21.0}}], "electron_capture": {"reaction": "C_O–Cu_i(+1) + e⁻ → C_O–Cu_i(0)", "centre": "attractive", "energy_released_eV": {"HSE06": 4.53, "DD-r²SCAN": 5.33, "HISS": 5.17, "r²SCAN": 4.25}, "barrier_rests_on_an_extended_curve_in": "HSE06, DD-r²SCAN, HISS and r²SCAN", "barrier_on_the_curves_eV": {"DD-r²SCAN": "over 2.5", "HISS": "over 2.5"}, "Marcus's_barrier_eV": {"HSE06": 2.15, "DD-r²SCAN": "over 2.5", "HISS": "over 2.5", "r²SCAN": 1.9}, "emitted_light_eV": {"HSE06": 3.29, "DD-r²SCAN": 4.01, "HISS": 3.86, "r²SCAN": 3.04}, "its_width_at_0_K_eV": {"HSE06": 0.67, "DD-r²SCAN": 0.68, "HISS": 0.68, "r²SCAN": 0.66}, "absorbed_light_that_frees_the_carrier_eV": {"HSE06": 5.79, "DD-r²SCAN": 6.69, "HISS": 6.5, "r²SCAN": 5.46}, "doubts_on_the_cross_section": "In HSE06 the capture releases over three times its relaxation energy, where one vibration gives far too little, and other routes usually take over. An attractive centre often captures much faster through its hydrogen-like states.", "direct_multiphonon_cross_section_at_300_K_cm²": {"HSE06": "under 1e-24", "DD-r²SCAN": "under 1e-24", "HISS": "under 1e-24", "r²SCAN": "under 1e-24"}, "in_HSE06": {"coupling_eV_per_u½Å": 0.007, "coupling_taken_at": "C_O–Cu_i(0)", "Sommerfeld_factor_at_300_K": 10.0}}, "hole_capture": {"reaction": "C_O–Cu_i(0) + h⁺ → C_O–Cu_i(+1)", "centre": "neutral", "energy_released_eV": {"HSE06": 3.58, "DD-r²SCAN": 4.82, "HISS": 4.28, "r²SCAN": 2.9}, "barrier_rests_on_an_extended_curve_in": "HSE06, DD-r²SCAN, HISS and r²SCAN", "Marcus's_barrier_eV": {"HSE06": 1.08, "DD-r²SCAN": 2.25, "HISS": 1.65, "r²SCAN": 0.59}, "emitted_light_eV": {"HSE06": 2.32, "DD-r²SCAN": 3.46, "HISS": 2.94, "r²SCAN": 1.69}, "its_width_at_0_K_eV": {"HSE06": 0.68, "DD-r²SCAN": 0.7, "HISS": 0.69, "r²SCAN": 0.66}, "absorbed_light_that_frees_the_carrier_eV": {"HSE06": 4.83, "DD-r²SCAN": 6.14, "HISS": 5.58, "r²SCAN": 4.11}, "doubts_on_the_cross_section": "The coupling along the line is very weak, as it is where symmetry forbids it, so other vibrations, or a band just past the edge, may carry the capture.", "direct_multiphonon_cross_section_at_300_K_cm²": {"HSE06": "under 1e-24", "DD-r²SCAN": "under 1e-24", "HISS": "under 1e-24", "r²SCAN": 1.6e-21}, "in_HSE06": {"coupling_eV_per_u½Å": 0.0032, "coupling_taken_at": "C_O–Cu_i(+1)", "Sommerfeld_factor_at_300_K": 1.0}}, "agreement_between_methods": {"the_level_lies": {"in the gap's lower half": "HSE06, DD-r²SCAN, HISS and r²SCAN"}, "the_lower_barrier_on_the_curves_is": {"the hole's": "HSE06, DD-r²SCAN, HISS and r²SCAN"}, "the_electron's_capture_is": {"inverted": "HSE06, DD-r²SCAN, HISS and r²SCAN"}, "the_hole's_capture_is": {"inverted": "HSE06, DD-r²SCAN, HISS and r²SCAN"}, "range_of_λ_among_the_hybrids_as_percent_of_its_mean": 7}, "atoms_in_HSE06": {"orbital_that_takes_the_carrier": "By Löwdin's projections at x = 0.5 and one k-point, which can make like atoms differ, it has 54% on C1 (mostly p) and 13% on Cu1 (mostly d), and 1% on the half of the atoms that is furthest from the defect.", "bonds_and_near_distances_that_change_most_Å_from_+1_to_0": ["Al2–O5 1.983 → 2.124", "O1–Cu1 1.974 → 2.100", "Al4–C1 2.112 → 1.987", "O6–Al1 1.979 → 2.072", "Al1–C1 1.966 → 1.895", "Al6–O4 1.983 → 1.917"], "columns": "atom | place at x = 0, in Å from the defect's middle | move to x = 1, in Å | moments at x = 0 and 1, in μB | Bader charges likewise", "nearest_atoms": ["C1 | 0.33 0.71 -0.53 | -0.01 0.05 0.03 | 0.74 0.25 | -1.95 -2.49", "Cu1 | -0.33 -0.71 0.53 | -0.10 0.07 0.04 | 0.56 0.42 | 0.82 0.72", "Al1 | 2.05 0.73 0.42 | -0.02 -0.04 -0.09 | 0.07 0.02 | 2.55 2.54", "Al2 | -0.51 -0.65 -1.67 | 0.14 0.03 0.03 | 0.05 0.02 | 2.55 2.54", "O1 | 0.50 -2.16 -0.53 | 0.03 0.00 0.00 | 0.06 0.03 | -1.63 -1.68", "Al3 | -0.43 2.05 -1.84 | -0.02 -0.01 0.06 | 0.05 0.03 | 2.57 2.56", "O3 | 1.28 -0.64 1.82 | -0.01 -0.02 0.00 | 0.03 0.03 | -1.67 -1.67", "O4 | -1.30 0.70 1.74 | -0.05 0.02 0.05 | 0.06 0.04 | -1.67 -1.67", "Al4 | -0.36 2.13 0.88 | 0.02 -0.04 -0.05 | 0.08 0.02 | 2.57 2.56", "O5 | -2.14 -0.78 -0.55 | -0.03 0.00 0.03 | 0.03 0.04 | -1.68 -1.67", "Al5 | -0.41 -0.67 2.80 | 0.00 -0.01 0.00 | 0.00 0.00 | 2.58 2.57", "O6 | 1.26 1.96 1.76 | 0.01 0.01 0.01 | 0.00 0.00 | -1.73 -1.73", "Al6 | -2.82 0.70 3.02 | 0.00 0.00 0.00 | 0.00 0.00 | 2.59 2.59"]}, "curves_in_HSE06": {"columns": "x | Q in u½Å | the cell's energy in eV above its own minimum, of C_O–Cu_i(+1) | of C_O–Cu_i(0). Brackets mark a point that the curve leaves out, as one charge's electrons are changing their state there or before it, and a dash one that wasn't obtained.", "points": ["-1.66 | -3.02 | 2.608 | –", "-1.23 | -2.24 | 1.406 | (4.038)", "-0.81 | -1.48 | 0.605 | (2.723)", "-0.40 | -0.72 | 0.143 | 1.651", "0.00 | 0.00 | 0.000 | 0.852", "0.25 | 0.45 | 0.055 | 0.481", "0.50 | 0.91 | 0.219 | 0.214", "0.75 | 1.36 | 0.489 | 0.054", "1.00 | 1.82 | 0.864 | 0.000", "1.40 | 2.55 | 1.687 | 0.141", "1.83 | 3.33 | 2.840 | 0.603", "2.27 | 4.11 | (4.155) | 1.404", "2.71 | 4.93 | – | 2.607"]}, "host_crystal": {"primitive_cell_Å": ["-4.7596 0.0000 0.0000", "2.3798 -4.1219 0.0000", "-2.3798 1.3740 4.3321"], "supercell_matrix": [[-2, -3, -1], [0, 2, -1], [3, 0, -1]], "nearest_image_Å": 12.7, "means_over_directions_in_r²SCAN": {"optical_permittivity": 3.1, "static_permittivity": 10.1, "mean_longitudinal_optical_phonon_meV": 108}, "masses_of_one_band_and_valley_in_HSE06": {"electron": {"density_of_states": 0.38, "harmonic_mean": 0.38}, "hole": {"density_of_states": 2.1, "harmonic_mean": 0.9}}}, "notes_on_the_results": {"notes_with_values_in_HSE06_unless_they_name_another_method": ["In the search for starts C_O–Cu_i(+1) had another spin within 0.1 eV, so its spin is undecided.", "In r²SCAN the search's lowest C_O–Cu_i(+1) had a net spin of 0 μB, but that method's values here are at HSE06's spin."]}, "run_times": ["HSE06 relaxation and search for lower electronic states in our DFT code, 3 runs (191 atoms): 25 to 27 s each on one H100.", "HSE06 in our DFT code: both charges' relaxations, the points of both curves, and the searches for lower electronic states (191 atoms): 241 s on one H100.", "HSE06 relaxation of the perfect supercell, and band edges in the primitive cell, in our DFT code (190 atoms): 22 s on one H200.", "HSE06 electron–phonon couplings with the band edges in our DFT code (191 atoms): 141 s on one H100.", "DD-r²SCAN in our DFT code: both charges' relaxations, the points of both curves, and the searches for lower electronic states (191 atoms): 309 s on one H100.", "DD-r²SCAN relaxation of the perfect supercell, and band edges in the primitive cell, in our DFT code (190 atoms): 14 s on one H200.", "HISS in our DFT code: both charges' relaxations, the points of both curves, and the searches for lower electronic states (191 atoms): 273 s on one H100.", "HISS relaxation of the perfect supercell, and band edges in the primitive cell, in our DFT code (190 atoms): 28 s on one H200.", "r²SCAN in our DFT code: both charges' relaxations, the points of both curves, and the searches for lower electronic states (191 atoms): 922 s on 32 vCPUs (AMD EPYC 9755).", "r²SCAN relaxation of the perfect supercell, and band edges in the primitive cell, in our DFT code (190 atoms): 12 s on 32 vCPUs (AMD EPYC)."]}